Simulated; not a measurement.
{"formula": "SrYGa3O7", "space_group": "Cmm2", "property": "Seebeck coefficient against doping and temperature", "of": {"carriers": "holes"}, "method": {"name": "Boltzmann equation at a constant relaxation time, on HSE06's bands with spin–orbit coupling, as our own script fitted them to its levels and r²SCAN's", "program": "The DFT code and BoltzTraP2 26.3.1", "known_error": "In our only tests with gaps over 1 eV in r²SCAN, on three oxides and TiCoSb, whose gaps reach 2.2 eV, it fell short of all 14 measured coefficients, typically by a third."}, "notes": ["BoltzTraP2 interpolated the bands from 102 k-points that symmetry leaves distinct, and misses further points near the edges by about 2 meV.", "Each mass is that of one parabolic band with as many holes and the same conductivity or Seebeck coefficient.", "The values without an axis are for grains of all orientations side by side.", "While one sign of carrier conducts, the coefficient depends on how the relaxation time changes with energy, and not on its length. The second set of values has scattering in proportion to the density of states, which in doped crystals missed measurements by more, nearly always falling short, and sometimes had the wrong sign.", "Doping only moves the Fermi level in the static crystal's bands, which is crude at 10²¹ per cm³. Phonon drag and polarons are left out, and whether the crystal can be so doped or so heated isn't calculated.", "The remaining notes are on the crystal's structure and ground state.", "The gap in r²SCAN is typically 20 to 30% too narrow, by our tests."], "caution": "Some of these results are doubtful; see the notes after them.", "values": {"net_doping_per_cm3": [1e+18, 1e+19, 1e+20, 1e+21], "seebeck_coefficient_microvolt_per_K": {"300 K": [710, 512, 318, 138], "600 K": [784, 585, 387, 191], "900 K": [824, 625, 427, 230]}, "seebeck_coefficient_with_scattering_by_density_of_states_microvolt_per_K": {"300 K": [596, 399, 211, 73], "600 K": [721, 522, 326, 143], "900 K": [778, 580, 382, 190]}, "seebeck_coefficient_by_axis_microvolt_per_K": {"a": {"300 K": [728, 530, 334, 148], "600 K": [798, 599, 401, 205], "900 K": [832, 634, 435, 237]}, "b": {"300 K": [699, 502, 308, 131], "600 K": [772, 573, 375, 178], "900 K": [810, 612, 413, 216]}, "c": {"300 K": [712, 515, 320, 138], "600 K": [795, 597, 399, 206], "900 K": [853, 655, 457, 264]}}, "conductivity_over_relaxation_time_1e18_per_ohm_m_s": {"300 K": [0.0074, 0.074, 0.72, 5.9], "600 K": [0.0045, 0.045, 0.44, 3.9], "900 K": [0.0031, 0.031, 0.31, 2.9]}, "conductivity_over_relaxation_time_by_axis_1e18_per_ohm_m_s": {"a": {"300 K": [0.007, 0.07, 0.69, 6.1], "600 K": [0.0048, 0.048, 0.47, 4.4], "900 K": [0.0035, 0.035, 0.35, 3.3]}, "b": {"300 K": [0.013, 0.13, 1.2, 9.7], "600 K": [0.007, 0.07, 0.69, 6.0], "900 K": [0.0046, 0.046, 0.46, 4.1]}, "c": {"300 K": [0.0025, 0.025, 0.24, 2.0], "600 K": [0.0016, 0.016, 0.15, 1.4], "900 K": [0.0012, 0.012, 0.12, 1.1]}}, "fermi_level_below_the_valence_band_top_eV": {"300 K": [-0.14, -0.08, -0.02, 0.05], "600 K": [-0.36, -0.24, -0.12, 0.01], "900 K": [-0.6, -0.42, -0.24, -0.06]}, "conductivity_mass_in_electron_masses": {"300 K": [3.8, 3.8, 3.9, 4.7], "600 K": [6.3, 6.3, 6.4, 7.2], "900 K": [9.0, 9.0, 9.1, 9.9]}, "seebeck_mass_in_electron_masses": {"300 K": [5.3, 5.4, 5.4, 5.4], "600 K": [4.7, 4.7, 4.7, 4.5], "900 K": [4.3, 4.3, 4.3, 4.1]}, "highest_power_factor_over_relaxation_time_1e10_W_per_m_K2_s": {"300 K": 12, "600 K": 14, "900 K": 15}, "doping_at_that_power_factor_per_cm3": {"300 K": 6e+20, "600 K": 1e+21, "900 K": 1e+21}, "seebeck_coefficient_at_that_power_factor_microvolt_per_K": {"300 K": 172, "600 K": 191, "900 K": 230}, "gap_of_these_bands_eV": 4.98}, "structure": {"cell": {"a": 11.073, "b": 11.364, "c": 5.239}, "sites": [["Sr", "4e", 0, 0.1617, 0], ["Y", "4d", 0.341, 0, 0.0263], ["Ga", "4c", 0.25, 0.25, 0.4991], ["Ga", "4d", 0.1512, 0, 0.4743], ["Ga", "4e", 0, 0.3602, 0.5438], ["O", "2a", 0, 0, 0.3374], ["O", "2b", 0, 0.5, 0.7273], ["O", "4d", 0.1614, 0, 0.8153], ["O", "4e", 0, 0.3762, 0.2001], ["O", "8f", 0.1265, 0.2899, 0.7108], ["O", "8f", 0.2239, 0.1216, 0.2901]], "relaxed_in": "r²SCAN", "starting_structure": "a calculated one from the Materials Project"}, "ground_state": {"method": "r²SCAN", "program": "dft", "energy_above_hull_meV_per_atom": 30, "magnetic_order": "none"}, "notes_on_the_results": {"notes": ["The bands are r²SCAN's, corrected by a fit to HSE06's own levels at 38 k-points. Near the edges the fit misses a point that is left out of it by about 3 meV, on average.", "The bands have a gap of 4.98 eV, against a gap of 3.91 eV in r²SCAN with spin–orbit coupling.", "Within 0.3 eV of their top, the valence bands have maxima at Γ (one valley), at Γ (one valley, 0.03 eV lower), at the zone-boundary point k = (0, 1, 0) (one valley, 0.04 eV lower), at the zone-boundary point k = (0, 1, 0.5) (one valley, 0.16 eV lower) and further off at other points. Here k is in the reciprocal axes of the conventional cell. Valleys with a barrier of under 15 meV between them count as one.", "The highest power factor is sought among the dopings of 10¹⁷ to 10²¹ per cm³ that give the coefficient the carriers' own sign, and leave the Fermi level within 0.5 eV of the gap. At 600 and 900 K it is still rising at one of those limits."]}, "run_times": {"this_property": ["r²SCAN+SOC single point with band energies, 5 runs (24 atoms, 24 k-points): from 10 s (bands at 4 k-points) to 1.9 min (bands at 70 k-points) on 16 vCPUs, summing to 5.0 min.", "Gaussian-process model of a hybrid's correction to the bands, 3 runs: 1 s each on 4 vCPUs (Intel Xeon), summing to 3 s.", "HSE06+SOC single point with band energies, 5 runs (24 atoms, 16 k-points, bands at 6 k-points, light settings): 2.3 to 4.7 min each on 32 vCPUs (Intel Xeon), summing to 18 min.", "BoltzTraP2, band interpolation and Boltzmann transport (24 atoms, 38 bands, 102 irreducible k-points): 6 s on 4 vCPUs (Intel Xeon).", "BoltzTraP2, band interpolation and search for valleys (24 atoms, 38 bands, 102 irreducible k-points): 2 s on 4 vCPUs (Intel Xeon).", "Together these used 11 vCPU-hours."]}}